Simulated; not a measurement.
{"formula": "Ge4Se3S", "space_group": "P-1", "property": "point defect", "of": {"defect": "As on Ge's site", "site": ["Ge", "2i", 0.244, 0.8698, 0.3799]}, "method": {"name": "r²SCAN+rVV10 supercell at one k-point, searched from several starting structures in PBEsol, corrected for its size, and set against HSE06's band edges, with the energies of the states that are stable or nearly so from a larger supercell of 144 atoms", "program": "VASP 6.6.1, with our DFT code for the band edges and the permittivity, and pydefect 0.10.1 for the correction", "known_error": "Twenty donors' levels were 0.15 eV from measured ones on average, but the seven deeper than 0.1 eV were 0.4 off and the worst 1.4; formation energies were 0.5 eV off for Schottky and Frenkel pairs, nearly all in halides, and a like calculation of neutral oxygen vacancies was 0.8 eV off; those tests had no larger supercell."}, "notes": ["Only the nearest neighbours are listed, so longer bonds may be left out. An element's sites are numbered in the order in which the structure lists them.", "The remaining notes are on the crystal's structure and ground state.", "The gap in r²SCAN+rVV10 is typically 20 to 30% too narrow, by our tests."], "caution": "Some of these results are doubtful; see the notes after them.", "values": {"host_band_gap_eV": 1.45, "stable_charges": [1, -1], "transition_levels": [{"charges": "+1/-1", "above_valence_band_eV": 0.86, "below_conduction_band_eV": 0.59}], "formation_energy_with_fermi_level_at_valence_band_top_eV": {"+1": 0.34, "0": 1.34, "-1": 2.06}, "formation_energy_with_fermi_level_in_mid_gap_eV": 1.07, "growth_for_these_energies": {"favours_the_defect": "most", "chemical_potentials_from_elements_at_0_K_eV": {"As": -0.16, "Ge": 0.0}, "in_equilibrium_with": ["the phases into which the crystal would decompose, in its place", "solid GeS₂ from the Materials Project", "solid GeSe from Alexandria", "solid GeAsS (structure by analogy)"]}, "capture_of_a_carrier": {"charge_before": 0, "captures": "electron", "zero_phonon_line_eV": 0.73, "relaxation_energy_eV": 0.59, "mean_phonon_energy_meV": 10, "huang_rhys_factor": 56.1, "classical_barrier_to_nonradiative_capture_eV": 0.01, "emission_peak_if_radiative_eV": null, "emission_width_at_300_K_eV": null}}, "structure": {"cell": {"a": 5.877, "b": 5.877, "c": 11.481, "alpha": 101.78, "beta": 102.24, "gamma": 100.62}, "sites": [["Ge", "2i", 0.1279, 0.2457, 0.1247], ["Ge", "2i", 0.2415, 0.6162, 0.6207], ["Ge", "2i", 0.244, 0.8698, 0.3799], ["Ge", "2i", 0.3624, 0.255, 0.8678], ["Se", "2i", 0.2074, 0.6968, 0.1511], ["Se", "2i", 0.2975, 0.8065, 0.8499], ["Se", "2i", 0.3034, 0.2988, 0.3547], ["S", "2i", 0.1889, 0.2113, 0.6501]], "relaxed_in": "r²SCAN+rVV10", "starting_structure": "an ordered model of a disordered alloy, made by putting other elements into a structure from the Materials Project or the Crystallography Open Database and relaxing it with the learned potential PET-OMat"}, "ground_state": {"method": "r²SCAN+rVV10", "program": "our DFT code", "energy_above_hull_meV_per_atom": 31, "magnetic_order": "none"}, "notes_on_the_results": {"notes": ["Charges from +1 to −1 were calculated, in a supercell of 64 atoms whose images lie 11.8 Å apart. There, at one mean-value k-point, away from Γ, VASP relaxed 33 defect structures with PBEsol, and then, with r²SCAN+rVV10, the best at each charge that the defect held. A relaxation stops, often at its first step in the second functional, once it is predicted to gain under 4 meV more in the first or 8 meV in the second, and that gain is counted. One that runs out of steps may have up to 50 meV left. The size correction (after Kumagai and Oba) uses a static permittivity of 17 to 22 by axis. Each of three sites of Ge had its own search through the charges. The numbers here are for the site Ge3, on which the defect costs least in r²SCAN+rVV10, to within 0.05 eV, at a charge of −1. Of the four sites that Ge has, only three were calculated.", "Aligned by the mean electrostatic potential, HSE06's valence-band top lies 0.15 eV below r²SCAN+rVV10's, and its conduction-band bottom 0.21 eV above r²SCAN+rVV10's, whose gap is 1.10 eV with the supercell's settings. Unless it is said below, a deep level stays put while those edges move, so its depth changes by that edge's shift.", "With r²SCAN+rVV10, VASP also relaxed the states that are stable or nearly so in a larger supercell, of 144 atoms whose images lie 15.6 Å apart, and corrected them likewise. That changed their energies by −0.01 eV at +1, −0.02 eV at 0 and −0.01 eV at −1. The results include those changes, while the structures, the relaxation that follows a capture and any other state's energy are the first cell's. Counting from the valence-band top, the first cell alone gave (+1/−1) at 0.86 eV.", "The level (+1/−1) takes more than one electron at once (negative U), and there the charge 0 lies 0.14 eV higher.", "At a charge of +1, it has 1 S at 2.30 Å and 2 Se at 2.45 Å, where Ge had 1 S at 2.44 Å and 2 Se at 2.56 Å. At a charge of −1, it has 2 Se at 2.46 to 2.51 Å and 1 Ge at 2.58 Å, where Ge had 1 S at 2.44 Å and 2 Se at 2.56 Å, and lies 0.9 Å off the site.", "These energies put the crystal 31 meV per atom above its competing phases of other formulas, so it is taken as level with them, which narrows the chemical potentials' range or fixes them.", "At a charge of 0 the defect can capture an electron from the conduction-band bottom, which frees 0.73 eV. The atoms then move, by 8.3 amu^½ Å in mass-weighted distance, and give 0.59 eV to phonons, so the emission peaks at 0.15 eV. Of that relaxation, 0.07 eV is the correction for the cell's size, mostly for the ions' polarisation beyond it. The motion and its forces are only those within the cell. By the forces that set off that motion, the phonons' mean energy is 10 meV, and so the Huang–Rhys factor is 56. That makes the band 0.18 eV wide at half its height in the cold, and 0.41 eV at 300 K. The two states' parabolas cross 0.01 eV up, which is the classical barrier to capture without light. Any error in HSE06's gap passes into these energies. This capture is at the level (0/−1), 0.72 eV above the valence-band top and 0.73 eV below the conduction-band bottom. That isn't among the levels above, since the state at a charge of 0 misses being stable by 0.14 eV where it comes nearest. In that state, with one unpaired electron and 56% of the atoms' spin on one As, it has 2 Se at 2.42 Å, where Ge had 1 S at 2.44 Å and 2 Se at 2.56 Å, and lies 0.3 Å off the site. Stiff modes rule the phonons' mean energy, so the Huang–Rhys factor is a lower bound. By these energies so much of what the capture frees goes to phonons that it would hardly give light, so its peak and width are only for information. In our tests in GaN, this method's emission peaks were 0.15 to 0.9 eV too low.", "The levels on the other sites are only for information, and are from r²SCAN+rVV10's energies in the first supercell, counted from HSE06's valence-band top. On Ge1 it costs 0.09 eV less in mid-gap, and has (+1/−1) at 0.98 eV. On Ge2 it costs 0.01 eV more in mid-gap, and has (+1/−1) at 0.93 eV."]}, "run_times": {"this_property": ["Our DFT code, r²SCAN single point (16 atoms, 32 k-points): 13 s on 4 vCPUs (AMD EPYC).", "Our DFT code, r²SCAN single point (16 atoms, 140 k-points): 18 s on 16 vCPUs (AMD EPYC).", "Our DFT code, r²SCAN single point with band energies, 3 runs (16 atoms): from 8 s (60 k-points, bands at 4 k-points) to 20 s (32 k-points, bands at 133 k-points) on 16 vCPUs (AMD EPYC), summing to 41 s.", "Our DFT code, r²SCAN single point with band energies (16 atoms, 32 k-points, bands at 15 k-points): 17 s on 4 vCPUs (AMD EPYC).", "Our DFT code, HSE06 single point with band energies (16 atoms, 60 k-points, bands at 9 k-points): 6.8 min on 32 vCPUs (AMD EPYC).", "Our DFT code, r²SCAN DFPT Γ-point phonons, permittivity and Born charges with their ground state (16 atoms, 84 k-points, 216-point k-mesh for the density and further k-points of its own for the field's response): 7.6 min on 16 vCPUs (AMD EPYC).", "pydefect, finite-size charge corrections, 33 runs: 2 to 4 s each on 4 vCPUs (AMD EPYC), summing to 78 s.", "Its runs, timed or not, include those on the perfect crystal, and any on an element, but not those behind its hull of competing phases."]}}